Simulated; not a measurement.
{"formula": "BaMo0.25Sn0.75O3", "space_group": "Pm-3m", "property": "random alloy", "of": {"alloy": "BaMo1-xSnxO3", "x": 0.75}, "method": {"name": "r²SCAN+U (U = 2.7 eV on Mo) on a special quasirandom cell of 80 atoms, at 0 K and without the entropy of mixing; the gap is HSE06's without spin–orbit coupling, from that cell's highest filled level to its lowest empty one", "program": "The DFT code, and icet 4.0 for the arrangement", "known_error": "In our one test on a magnet of a 4d or 5d metal HSE06's gap was about 2 eV wider than the measured one, and in 44 magnetic insulators of 3d metals it missed by 0.7 eV on average."}, "notes": ["The gap is that of one small arrangement, whose outermost levels may lie on a few atoms, so it can differ in a larger cell.", "In our tests two codes' mixing energies differed by up to 1.3 meV per atom, which here would be 0.03 eV in the interaction parameter.", "HSE06 can hold up the moments of an open d shell, and open a false gap in a compound that is really a metal, or make a real gap far too wide.", "r²SCAN+U can choose the wrong magnetic order for an end member, or give one to a crystal that really has none.", "The cell holds only 4 Mo atoms, so it is a rough stand-in for a random alloy.", "The distances are means over each shared site's 6 nearest atoms.", "The formation energy is relative to bcc Ba, grey Sn, Mo's fitted energy and O₂'s fitted energy."], "values": {"band_gap_eV": 1.27, "mixing_energy_meV_per_atom": 5.1, "interaction_parameter_eV_per_shared_site": 0.136, "formation_energy_eV_per_atom": -2.564, "net_spin_moment_μB_per_atom": 0.0, "mean_sizes_of_spin_moments_in_atomic_spheres_μB": {"Mo": 1.09}, "density_g_per_cm3": 7.07, "volume_Å3_per_atom": 14.01, "volume_above_vegards_law_percent": 0.3, "mean_nearest_neighbour_distances_Å": {"Mo–O": 2.05, "Sn–O": 2.06}}, "structure": {"cell": {"a": 4.122}, "sites": [["Ba", "1a", 0, 0, 0], [{"Mo": 0.25, "Sn": 0.75}, "1b", 0.5, 0.5, 0.5], ["O", "3c", 0, 0.5, 0.5]], "relaxed_in": "r²SCAN+U", "starting_structure": "one between the relaxed BaMoO3 and BaSnO3, both begun in the structure of BaMoO3, which is a calculated one from the Materials Project"}, "ground_state": {"method": "r²SCAN+U", "program": "dft", "energy_above_hull_meV_per_atom": 10}, "notes_on_the_results": {"notes": ["By a learned potential, BaMoO3 would distort in this structure and gain 3 meV per atom. Its energy and volume leave that out, while the alloy's cell was free to distort, so the mixing energy may be too low, and the departure from Vegard's law may be the distortion's.", "Among measured and predicted phases the hull is of BaSnO3 (Pm-3m) and BaMoO3 (P4/mmm), and lies 5 meV per atom below the end members in this structure, from which the mixing energy is taken.", "The cell's spins were started in the antiferromagnetic order that was found for BaMoO3, with its ions' orbitals filled as in the end members. No other start was tried, so a lower state may exist, and a real alloy's spins may be disordered. The mixing energy is taken from each end member's own lowest state, which for BaSnO3 has no moments.", "The structure is the supercell's average, in BaMoO3's symmetry, and the atoms lie up to 0.07 Å from its sites. A learned potential took the relaxation's first steps, and DFT finished it."]}, "run_times": {"this_property": ["r²SCAN+U single point, 35 runs: from 4 s (5 atoms, 128 k-points, spin-polarised) to 21 s (10 atoms, 648 k-points, spin-polarised) on 4 vCPUs (AMD EPYC), summing to 4.9 min.", "r²SCAN+U single point, 2 runs (20 atoms, 128 k-points, spin-polarised, light settings): 9 to 18 s each on 16 vCPUs (AMD EPYC).", "r²SCAN+U search for the lowest filling of the orbitals, 4 runs (spin-polarised, light settings): from 3 s to 82 s (both of those: 10 atoms, 16 k-points) on 4 vCPUs (AMD EPYC), summing to 2.4 min.", "r²SCAN+U relaxation, 2 runs (5 atoms, spin-polarised): 11 s (9×9×9 k-mesh, 5 steps) and 18 s (588 k-points, 7 steps) on 4 vCPUs (AMD EPYC).", "r²SCAN+U relaxation, 5 runs (10 atoms, spin-polarised): from 11 s (300 k-points, 9 steps) to 19 s (648 k-points, 4 steps) on 16 vCPUs (AMD EPYC), summing to 74 s.", "r²SCAN+U single point, 5 runs (10 atoms, spin-polarised, light settings): from 6 s (6×6×6 k-mesh) to 33 s (128 k-points) on 4 vCPUs (AMD EPYC), summing to 79 s.", "r²SCAN+U single point (80 atoms, 108 k-points, spin-polarised): 33 min on 32 vCPUs (Intel Xeon).", "r²SCAN+U relaxation (10 atoms, 300 k-points, spin-polarised, 7 steps): 52 s on 16 vCPUs (AMD EPYC).", "r²SCAN+U single point with band energies (10 atoms, 648 k-points, bands at 165 k-points, spin-polarised): 13 s on 16 vCPUs (AMD EPYC).", "The learned potential PET-MAD, first guess at the structure, which DFT may not use (10 atoms): 11 s on 4 vCPUs (AMD EPYC).", "r²SCAN single point, 3 runs: from 4 s (5 atoms, 9×9×9 k-mesh) to 7 s (10 atoms, 300 k-points) on 4 vCPUs (AMD EPYC), summing to 18 s.", "r²SCAN relaxation (10 atoms, 72 k-points, 4 steps): 11 s on 4 vCPUs (Intel Xeon).", "r²SCAN single point with band energies, 2 runs (5 atoms, 9×9×9 k-mesh): 6 s (bands at 49 k-points) and 7 s (bands at 4 k-points) on 4 vCPUs.", "The learned potential PET-OMat, relaxations of the shaken end members, with the choice of their supercell (80 atoms): 34 s on 4 vCPUs (AMD EPYC).", "icet and the learned potential PET-OMat, search for a special quasirandom structure, and its relaxation to start DFT from (80 atoms): 33 s on 4 vCPUs (AMD EPYC).", "r²SCAN+U relaxation (80 atoms, 60 k-points, spin-polarised, 7 steps): 27 min on 16 vCPUs (Intel Xeon).", "r²SCAN+U single point with band energies, 2 runs (80 atoms, 108 k-points, spin-polarised): 47 min (bands at 49 k-points) and 63 min (bands at 23 k-points) on 32 vCPUs (Intel Xeon).", "HSE06 single point with band energies, 2 runs (80 atoms, 4 k-points, bands at 3 k-points, spin-polarised): 5.4 to 7.4 min each on 32 vCPUs (Intel Xeon).", "PBEsol+U single point, 2 runs (80 atoms, 4 k-points, spin-polarised): 37 to 40 s each on 16 vCPUs (Intel Xeon).", "PBEsol+U search for the lowest filling of the orbitals (80 atoms, 4 k-points, spin-polarised, light settings): 14 min on 16 vCPUs (Intel Xeon).", "Together these used 96 vCPU-hours.", "Its runs, timed or not, include those on its pure end members."]}}